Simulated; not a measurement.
{"formula": "Na6CoS4", "space_group": "P6_3mc", "property": "effective masses", "method": {"name": "r²SCAN without spin–orbit coupling or phonons, as the bare bands' conductivity masses, averaged over each edge's carriers at 300 K", "program": "The DFT code and BoltzTraP2 26.3.1", "known_error": "We have no test on magnets or on bands as narrow as its electrons' and holes', whose masses depend strongly on the functional, and whose real carriers often hop as small polarons."}, "notes": ["A carrier's mass is the harmonic mean over directions.", "The distance to the next band is the least at one k-point, among the states within 0.1 eV of the edge.", "The masses are averaged over magnetic domains.", "The moments are held in their order, which a real crystal may have lost at 300 K. Another order, even of nearly the same energy, can halve or double a heavy mass.", "Values are capped at 50 mₑ. A heavier mass is only rough, and the interpolation's noise can make it far too light.", "The remaining notes are on the crystal's structure and ground state.", "r²SCAN can choose the wrong magnetic order, or give one to a crystal that really has none."], "caution": "Some of these results are doubtful; see the notes after them.", "values": {"electron_mass_mₑ": 6.1, "electron_masses_by_direction_mₑ": {"in the ab plane": 5.5, "along c": 7.8}, "electron_density_of_states_mass_mₑ": 3.7, "effective_density_of_conduction_states_at_300_K_per_cm3": 1.8e+20, "distance_to_the_next_conduction_band_of_its_spin_eV": 0.0, "hole_mass_mₑ": 11, "hole_masses_by_direction_mₑ": {"in the ab plane": "over 50", "along c": 4.1}, "hole_density_of_states_mass_mₑ": 8.2, "effective_density_of_valence_states_at_300_K_per_cm3": 5.9e+20, "distance_to_the_next_valence_band_of_its_spin_eV": 0.0}, "structure": {"cell": {"a": 8.859, "c": 6.85}, "sites": [["Na", "6c", 0.1472, 0.8528, 0], ["Na", "6c", 0.4696, 0.5304, 0.3273], ["Co", "2b", "1/3", "2/3", 0.7115], ["S", "2b", "1/3", "2/3", 0.0507], ["S", "6c", 0.1893, 0.8107, 0.6044]], "relaxed_in": "r²SCAN", "starting_structure": "a measured one from the Crystallography Open Database"}, "ground_state": {"method": "r²SCAN", "program": "dft", "energy_above_hull_meV_per_atom": 0, "magnetic_order": "antiferromagnetic"}, "notes_on_the_results": {"notes": ["Holes: 52 mₑ in the ab plane and 4.14 along c, with a harmonic mean of 10.7. Their density-of-states mass, with all bands and valleys, is 8.16 mₑ. At the edge's own wavevector, the next band of its spin lies 0.06 eV lower. Among the states within 0.1 eV of the edge, that vertical distance falls to zero.", "The gap of these bands, 1.71 eV, is well under HSE06's, 3.25, but HSE06 can overstate the gaps of such compounds, so either may be the nearer.", "The magnetic cell is twice as large as the crystal's primitive cell. That folds the bands, so the next band can be the same one, brought from another wavevector.", "The remaining notes are on the crystal's structure and ground state.", "Without a U, the gap in r²SCAN of a compound with moments on an open d shell can be several times too narrow."]}, "run_times": {"this_property": ["r²SCAN single point with band energies, 7 runs (44 atoms, 108 k-points, spin-polarised): from 2.5 min (bands at 18 k-points) to 7.2 min (bands at 160 k-points) on 16 vCPUs (AMD EPYC), summing to 38 min.", "BoltzTraP2, band interpolation and Boltzmann transport (44 atoms, 22 bands, 126 irreducible k-points): 5 s on 4 vCPUs (AMD EPYC).", "Together these used 10 vCPU-hours."]}}